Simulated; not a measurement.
{"formula": "La3Ni7Ga2", "space_group": "R-3m", "property": "plasma frequency and Fermi velocity", "method": {"name": "r²SCAN", "program": "The DFT code and BoltzTraP2 26.3.1", "known_error": "In our tests on 28 metals, its plasma frequencies missed the measured ones by 13% in the median and were mostly too high, most of all in the magnets Fe and FeSn, at 1.7 and 2.6 times the measured."}, "notes": ["BoltzTraP2 interpolated the bands from 290 irreducible k-points. The sums over the Fermi surface are at 300 K, without spin–orbit coupling. The plasma frequency is Drude's, unscreened. All electrons are taken to have one mean free path λ, which isn't calculated. Correlations that make electrons heavier are left out."], "structure": {"cell": {"a": 5.248, "c": 24.08}, "sites": [["La", "3a", 0, 0, 0], ["La", "6c", 0, 0, 0.1432], ["Ni", "3b", 0, 0, 0.5], ["Ni", "18h", 0.1593, 0.8407, 0.4137], ["Ga", "6c", 0, 0, 0.329]], "relaxed_in": "r²SCAN", "starting_structure": "a calculated one from the Alexandria database"}, "values": {"plasma_frequency_eV": 2.63, "rms_fermi_velocity_1e5_m_per_s": 3.1, "resistivity_times_mean_free_path_1e-16_ohm_m2": 23.7, "lowest_plasma_frequency_eV": 2.34, "highest_plasma_frequency_eV": 3.12, "resistivity_times_mean_free_path_along_best_axis_1e-16_ohm_m2": 16.3, "resistivity_times_mean_free_path_along_worst_axis_1e-16_ohm_m2": 30.6}, "ground_state": {"method": "r²SCAN", "program": "dft", "energy_above_hull_meV_per_atom": 43, "magnetic_order": "none"}, "notes_on_the_results": {"notes": ["The plasma frequency is 2.34 eV in the ab plane and 3.12 along c, with a root mean square of 2.63. On their own k-mesh, these sums have 0.44 states per eV and atom at the Fermi level.", "The resistivity times λ is 30.6 × 10⁻¹⁶ Ω m² in the ab plane and 16.3 along c, with a harmonic mean of 23.7."]}, "run_times": {"this_property": ["r²SCAN single point with band energies (12 atoms, 256 k-points, bands at 48 k-points): 22 s on 4 vCPUs (AMD EPYC).", "r²SCAN single point with band energies, 4 runs (12 atoms, 256 k-points): from 10 s (bands at 132 k-points) to 23 s (bands at 320 k-points) on 16 vCPUs (AMD EPYC), summing to 65 s.", "BoltzTraP2, band interpolation and Boltzmann transport, 3 runs (12 atoms, 9 bands): from 4 s (48 irreducible k-points) to 5 s (290 irreducible k-points) on 4 vCPUs (AMD EPYC), summing to 14 s.", "Together these used 20 vCPU-minutes."]}}